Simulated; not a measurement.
{"formula": "IrI3", "space_group": "C2/m", "property": "electric field gradients and quadrupole couplings", "method": {"name": "r²SCAN+rVV10", "program": "dft", "known_error": "These runs use's own PAW data, which differ from the ground state's."}, "notes": ["The gradients are for atoms at rest. Vzz is the tensor's principal value of largest size. A coupling is the size of eQVzz/h, for the isotope's tabulated quadrupole moment Q (Stone, IAEA, INDC(NDS)-0833, 2021). A site's number counts its element's sites in the structure's order.", "Spin–orbit coupling is left out, which can move the gradients at and beside Ir and I. In our tests it moved some heavy elements' by next to nothing, and Bi's in Bi₂Se₃ by over half.", "The remaining notes are on the crystal's structure and ground state.", "In our tests on compounds of Rh, Ir, Pd, Pt or Au with oxygen or a halogen, the gap in r²SCAN+rVV10 was typically 30 to 50% narrower than HSE06's, which may itself be too wide."], "structure": {"cell": {"a": 6.824, "b": 11.822, "c": 6.833, "beta": 108.02}, "sites": [["Ir", "4g", 0, 0.1666, 0], ["I", "4i", 0.2184, 0, 0.232], ["I", "8j", 0.247, 0.3238, 0.2296]], "relaxed_in": "r²SCAN+rVV10", "starting_structure": "a calculated one from the Materials Project"}, "values": {"sites": {"Ir": {"Vzz_1e21_V_per_m2": 4.04, "asymmetry": 0.05, "Vzz_axis": "at 55° to its shortest bond (to I)", "isotope": "191Ir", "quadrupole_coupling_size_MHz": 79.6, "highest_NQR_line_MHz": 39.8}, "I1": {"Vzz_1e21_V_per_m2": -66.2, "asymmetry": 0.32, "isotope": "127I", "quadrupole_coupling_size_MHz": 1101, "highest_NQR_line_MHz": 324}, "I2": {"Vzz_1e21_V_per_m2": -67.8, "asymmetry": 0.32, "isotope": "127I", "quadrupole_coupling_size_MHz": 1128, "highest_NQR_line_MHz": 332}}}, "ground_state": {"method": "r²SCAN+rVV10", "program": "dft", "energy_above_hull_meV_per_atom": 0, "magnetic_order": "none"}, "notes_on_the_results": {"notes": ["By Löwdin's projections in the DFT code, Ir's d orbitals hold 8.03 electrons, and dxy + dx²−y² − (dxz + dyz)/2 − dz² is +0.01, with z along the axis of Vzz. These counts move charge from anions to cations, so they compare only between sites with like neighbours, and to about 0.03 electron. A positive imbalance makes Vzz more positive, but uneven p orbitals, which aren't counted, often outweigh it.", "The gradient at Ir is less sure than the known error says."]}, "run_times": {"this_property": ["r²SCAN+rVV10 single point with electric field gradients (8 atoms, 160 k-points): 16 s on 4 vCPUs (Intel Xeon).", "r²SCAN+rVV10 single point (8 atoms, 160 k-points): 78 s on 4 vCPUs (Intel Xeon).", "Together these used 6.3 vCPU-minutes."]}}